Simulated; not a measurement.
{"formula": "ZrNb4Ir5", "space_group": "P4/mmm", "property": "plasma frequency and Fermi velocity", "method": {"name": "r²SCAN", "program": "The DFT code and BoltzTraP2 26.3.1", "known_error": "In our tests on 28 metals, its plasma frequencies missed the measured ones by 13% in the median and were mostly too high, most of all in the magnets Fe and FeSn, at 1.7 and 2.6 times the measured."}, "notes": ["BoltzTraP2 interpolated the bands from 2116 irreducible k-points. The sums over the Fermi surface are at 300 K, without spin–orbit coupling. The plasma frequency is Drude's, unscreened. All electrons are taken to have one mean free path λ, which isn't calculated. Correlations that make electrons heavier are left out."], "structure": {"cell": {"a": 2.902, "c": 19.202}, "sites": [["Zr", "1a", 0, 0, 0], ["Nb", "2g", 0, 0, 0.2014], ["Nb", "2g", 0, 0, 0.4006], ["Ir", "1d", 0.5, 0.5, 0.5], ["Ir", "2h", 0.5, 0.5, 0.1049], ["Ir", "2h", 0.5, 0.5, 0.3005]], "relaxed_in": "r²SCAN", "starting_structure": "a calculated one from the Alexandria database"}, "values": {"plasma_frequency_eV": 6.8, "rms_fermi_velocity_1e5_m_per_s": 6.02, "resistivity_times_mean_free_path_1e-16_ohm_m2": 6.95, "lowest_plasma_frequency_eV": 6.24, "highest_plasma_frequency_eV": 7.05, "resistivity_times_mean_free_path_along_best_axis_1e-16_ohm_m2": 6.21, "resistivity_times_mean_free_path_along_worst_axis_1e-16_ohm_m2": 9.11}, "ground_state": {"method": "r²SCAN", "program": "dft", "energy_above_hull_meV_per_atom": 56, "magnetic_order": "none"}, "notes_on_the_results": {"notes": ["The plasma frequency is 7.05 eV in the ab plane and 6.24 along c, with a root mean square of 6.80. On their own k-mesh, these sums have 0.79 states per eV and atom at the Fermi level.", "The resistivity times λ is 6.21 × 10⁻¹⁶ Ω m² in the ab plane and 9.11 along c, with a harmonic mean of 6.95."]}, "run_times": {"this_property": ["r²SCAN single point with band energies (10 atoms, 256 k-points, bands at 63 k-points): 16 s on 4 vCPUs (AMD EPYC).", "r²SCAN single point with band energies, 10 runs (10 atoms, 256 k-points): from 8 s (bands at 155 k-points) to 28 s (bands at 867 k-points) on 16 vCPUs, summing to 2.7 min.", "BoltzTraP2, band interpolation and Boltzmann transport, 5 runs (10 atoms, 15 bands): from 12 s (63 irreducible k-points) to 47 s (2,116 irreducible k-points) on 4 vCPUs (Intel Xeon), summing to 1.9 min.", "Together these used 52 vCPU-minutes."]}}